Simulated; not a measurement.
{"formula": "ErVO4", "space_group": "I4_1/a", "property": "electric field gradients and quadrupole couplings", "method": {"name": "r²SCAN", "program": "our DFT code", "known_error": "In our tests on 74 crystals, 83 quadrupole couplings of various elements lay typically 10% from the measured ones, and within 25% four times in five, though small ones can be far off."}, "notes": ["The gradients are for atoms at rest. Vzz is the tensor's principal value of largest size. A coupling is the size of eQVzz/h, for the isotope's tabulated quadrupole moment Q (Stone, IAEA, INDC(NDS)-0833, 2021).", "Any hyperfine field from the 4f moments of Er is left out.", "The remaining notes are on the crystal's structure and ground state.", "The measured crystal that matches it was made under high pressure, and may be only metastable at normal pressure.", "A real form can lie above another if it is made at high pressure or temperature. DFT can also misrank two forms, as r²SCAN puts rutile above anatase, and hcp Co above bcc.", "Er is calculated as trivalent, with its 4f electrons held in the core, so their moment and levels are left out. Its PAW file is pslibrary's, regenerated with an added f projector that was set by agreement with VASP.", "The gap in r²SCAN is usually too narrow, but the 4f levels that are left out, above all Pr's and Tb's, can really lie inside a wide gap, and make the real one narrower still."], "values": {"sites": {"Er": {"Vzz_1e21_V_per_m2": null}, "V": {"Vzz_1e21_V_per_m2": 5.34, "asymmetry": 0.0, "Vzz_axis": "along c", "isotope": "51V", "quadrupole_coupling_size_MHz": 6.72, "highest_NQR_line_MHz": 1.44}, "O": {"Vzz_1e21_V_per_m2": 3.14, "asymmetry": 0.56, "isotope": "17O", "quadrupole_coupling_size_MHz": 1.94, "highest_NQR_line_MHz": 0.553}}}, "structure": {"origin_choice": 2, "cell": {"a": 4.989, "c": 11.062}, "sites": [["Er", "4a", 0, 0.25, 0.125], ["V", "4b", 0, 0.25, 0.625], ["O", "16f", 0.1478, 0.0052, 0.294]], "relaxed_in": "r²SCAN", "starting_structure": "a measured one from the Crystallography Open Database"}, "ground_state": {"method": "r²SCAN", "program": "our DFT code", "energy_above_hull_meV_per_atom": 22, "magnetic_order_without_4f_moments": "none"}, "notes_on_the_results": {"notes": ["In 10²¹ V/m², Vzz comes out as −7.27 (asymmetry 0.00) at Er. That isn't given as a value, since the 4f electrons are frozen as a round shell, which leaves out their own gradient.", "By Löwdin's projections, V's d orbitals hold 3.22 electrons, and dxy + dx²−y² − (dxz + dyz)/2 − dz² is +0.08, with z along the axis of Vzz. These counts move charge from anions to cations, so they compare only between sites with like neighbours, and to about 0.03 electron. A positive imbalance makes Vzz more positive, but uneven p orbitals, which aren't counted, often outweigh it.", "The remaining notes are on the crystal's structure and ground state.", "The crystal lies 22 meV per atom above another structure of this formula, a measured one (COD 1527109) in space group I4_1/amd."]}, "run_times": {"this_property": ["Our DFT code, r²SCAN single point with electric field gradients (12 atoms, 288 k-points): 13 s on 4 vCPUs (AMD EPYC).", "Our DFT code, r²SCAN single point (12 atoms, 288 k-points): 15 s on 4 vCPUs (AMD EPYC).", "Together these used 1.9 vCPU-minutes."]}}